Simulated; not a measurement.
{"formula": "LaAlGe", "space_group": "P6_3/mmc", "property": "Bader charges", "method": {"name": "r²SCAN, with Bader's analysis of the density", "program": "our DFT code", "known_error": "In our tests on over 100 crystals, our DFT code's and VASP's mean charges of an element differed by 0.01 e in the median, and by about 0.3 e at most, in perchlorates, where our DFT code's match a calculation with all the electrons."}, "notes": ["A Bader charge is not an oxidation state: in a salt it's usually smaller, and in an alloy it also counts how the atoms share the space.", "Our own script averages the atoms' charges, and gives any maximum of the density on a bond between two like atoms of a non-metal or metalloid to those atoms.", "Electrons between the atoms, as in an electride, count as an atom's unless the density has a maximum there."], "values": {"mean_charges_e": {"La": 1.32, "Al": 0.97, "Ge": -2.3}, "mean_basin_volumes_Å3": {"La": 24.4, "Al": 14.3, "Ge": 32.3}}, "structure": {"cell": {"a": 4.275, "c": 8.972}, "sites": [["La", "2a", 0, 0, 0], ["Al", "2c", "1/3", "2/3", 0.25], ["Ge", "2d", "1/3", "2/3", 0.75]], "relaxed_in": "r²SCAN", "starting_structure": "a calculated one from the Alexandria database"}, "ground_state": {"method": "r²SCAN", "program": "our DFT code", "energy_above_hull_meV_per_atom": 29, "magnetic_order": "none"}, "notes_on_the_results": {"notes": ["The remaining notes are on the crystal's structure and ground state.", "The crystal lies 29 meV per atom above another structure of this formula, a measured one (COD 4343609) in space group I4_1md."]}, "run_times": {"this_property": ["Our DFT code, r²SCAN single point with Bader charges (6 atoms, 864 k-points): 16 s on 4 vCPUs (Intel Xeon)."]}}